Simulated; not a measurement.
{"material": "amorphous SiO₂/largely crystalline HfO₂ with an oxide layer of 75% Li and 25% Y", "family": "dipole layers between amorphous silica and largely crystalline hafnia", "design": {"dopant": "Y", "codopant": "Li", "share": 75}, "added_cations_1e14_per_cm2": {"Li": 5.44, "Y": 1.81}, "method": "Learned potentials made this structure. NEP89 quenched the two films, and PET-MAD relaxed them, and then, with every mass set to 25 u, melted the middle of the stack at 5000 K, held it at 3200 K for 4.5 ps, cooled it to 1400 K in 9 ps and then to 100 K, and relaxed it. r²SCAN at 500 eV (PAW, Γ point, dipole correction) then relaxed it for up to 12 steps, towards 0.12 eV/Å. Atoms tagged 0 stayed where the potentials put them, and those tagged 2 moved as one body. The undoped stacks' and crystalline oxides' values were calculated beforehand in the DFT code, with the same PAW files. A threshold shift is the vacuum step of a blank, which is the same stack with a layer of HfO₂, less this stack's.", "check_against_measurements": "This method missed its check: for six elements, differences between mean shifts were 0.32 V off, where 0.25 was allowed and predicting no change gives 0.44. That supports a large change's direction, and not its size. The other quantities are unchecked. No measured shift was compared for Li. Measured with Y alone, in other stacks: −0.14 V for 0.1 nm of its oxide, and −0.22 V for 0.7 nm (Zheng et al., IEEE Transactions on Electron Devices, 2022).", "limits": "There is no silicon channel, gate metal or fixed charge, and the layer was put at the interface by hand. The potentials have no explicit long-range electrostatics. PET-MAD's energies favour large dipoles more than r²SCAN's do, so it probably exaggerates differences between layers. The slab's free faces can set its gap. The melt's height is fixed by an assumed volume for each oxide, which the added thickness mostly repeats.", "note": "This is one small glass. Its step scatters from glass to glass by 0.6 to 1.2 V, depending on the layer, so only the mean of many is a prediction. A state's shares are as the DFT code divides it among the atoms, and another division would give other shares.", "zero_of_the_shifts": "The blank only adds HfO₂ to HfO₂, which should shift nothing, yet its vacuum step lies 0.26 ± 0.05 V from that of the stack with no layer, for an unknown cause. So the zero of these shifts is unsure by about that much, and those from the blank were mostly more negative than the measured ones.", "threshold_shift_of_all_cells_V": {"mean": -0.751, "standard_error": 0.082, "cells": 127, "mean_from_the_stack_with_no_layer": -0.49}, "r2SCAN": {"vacuum_step_hafnia_less_silica_eV": -1.459, "slab_gap_eV": 4.387, "highest_filled_state_shares": {"O": 0.94, "Si": 0.01, "Hf": 0.04, "Li": 0.01, "Y": 0.0}, "lowest_empty_state_shares": {"O": 0.4, "Si": 0.0, "Hf": 0.6, "Li": 0.0, "Y": 0.0}, "threshold_shift_V": 0.12, "largest_force_left_eV_per_angstrom": 0.1, "dopants": {"Li": {"effective_coordination_number": 3.09, "oxygen_bond_angstrom": 1.952, "share_of_its_oxygens_on_Si": 0.72, "share_of_its_oxygens_on_Hf": 0.44}, "Y": {"effective_coordination_number": 4.52, "oxygen_bond_angstrom": 2.23, "share_of_its_oxygens_on_Si": 0.67, "share_of_its_oxygens_on_Hf": 0.33}}, "Si_O_Si_bridges": 42, "oxygens_on_one_Si": 12, "O_O_bonds": 0}, "structure_from_the_learned_potentials": {"cell_angstrom": [10.5, 10.5, 28.0], "elements": "O Si O O O O Si O O O Si O O O Si O O Si O Si O Si O O O Si O Si Si O Si Si O O O O Si O O O O O Si O O O O O Si Si Si Si O O O O O O O O Si O O Si Si Si O O Si O Si O Hf O O O Hf Hf Hf O O O Hf Hf O O O Hf Hf O O Hf O O O O Hf O O Hf Hf Hf O O O O O O Hf O Hf O O O O O Hf O Hf Hf O Hf O Hf O O O O O O Hf O Hf O O O O O Hf Hf O O O O Li Li O O Li Li O O Li Li O O Y Y", "tags": "10101111011001011011101010001011110111000010000100101010010000010110110022222221112212211212111112211222112221112121212121212121221122121211121111111111111111", "positions_angstrom": [[6.258, 1.822, 15.372], [9.276, 6.598, 8.816], [1.345, 10.029, 10.246], [2.996, 5.014, 5.099], [9.056, 2.968, 10.155], [7.714, 0.232, 16.723], [1.541, 3.927, 12.535], [10.439, 0.001, 12.564], [1.563, 6.036, 6.83], [8.726, 6.365, 10.337], [0.166, 0.353, 11.01], [9.256, 2.443, 7.383], [2.486, 1.594, 8.823], [7.309, 0.204, 14.009], [8.118, 1.306, 7.272], [9.307, 0.358, 10.137], [2.185, 5.253, 13.223], [5.619, 5.34, 8.37], [3.487, 0.745, 11.192], [2.705, 0.296, 9.809], [8.109, 6.503, 13.018], [3.418, 9.474, 7.353], [2.784, 2.861, 12.598], [8.483, 7.932, 8.297], [4.895, 1.402, 13.124], [4.455, 5.193, 5.802], [5.246, 6.572, 5.439], [1.819, 4.564, 6.166], [5.713, 0.61, 14.278], [4.248, 5.209, 7.46], [3.275, 1.318, 12.734], [0.183, 3.206, 10.186], [1.296, 7.541, 12.208], [0.936, 4.342, 11.083], [0.328, 7.123, 8.762], [6.391, 7.322, 11.194], [7.816, 1.054, 15.359], [3.867, 6.65, 11.738], [0.644, 3.569, 8.67], [4.739, 2.2, 7.516], [10.146, 8.079, 6.388], [4.772, 8.794, 6.777], [7.988, 7.237, 11.53], [6.522, 4.073, 7.851], [7.016, 1.912, 6.238], [3.622, 9.763, 8.956], [6.17, 6.789, 7.898], [7.189, 1.351, 11.308], [5.922, 2.996, 6.76], [5.887, 7.631, 6.524], [8.164, 1.55, 10.094], [8.675, 8.676, 6.872], [2.496, 0.535, 13.884], [8.685, 10.321, 6.921], [0.772, 1.872, 10.899], [0.257, 4.085, 6.063], [2.465, 3.141, 6.687], [8.681, 8.631, 11.845], [2.119, 8.528, 7.206], [7.323, 1.287, 8.687], [10.026, 3.853, 7.517], [3.101, 0.407, 6.62], [5.366, 3.873, 5.5], [5.341, 6.089, 11.372], [0.922, 7.451, 7.269], [7.012, 5.481, 13.766], [5.949, 5.122, 12.54], [9.201, 5.213, 7.917], [2.602, 6.806, 12.756], [5.312, 5.274, 9.953], [3.167, 1.871, 7.368], [7.318, 8.254, 6.034], [9.699, 2.373, 21.372], [8.344, 9.377, 22.832], [3.093, 5.873, 22.842], [8.344, 5.873, 22.834], [9.712, 5.872, 21.365], [7.042, 4.121, 22.471], [9.711, 9.374, 21.363], [9.359, 5.803, 19.207], [4.409, 0.798, 17.118], [4.407, 2.43, 19.208], [1.797, 7.623, 22.472], [7.049, 7.624, 22.463], [9.286, 4.097, 17.158], [8.285, 0.637, 20.882], [5.894, 2.375, 22.9], [9.778, 3.871, 14.989], [7.896, 7.811, 18.736], [3.035, 4.116, 20.891], [1.261, 4.55, 18.161], [1.789, 0.625, 22.479], [0.914, 2.804, 15.886], [4.18, 9.321, 19.287], [7.035, 2.254, 18.586], [3.937, 7.408, 16.89], [0.285, 2.576, 17.738], [0.641, 2.373, 22.901], [5.564, 4.121, 21.087], [5.504, 2.517, 17.294], [3.055, 4.016, 18.754], [4.459, 5.874, 21.369], [0.316, 4.121, 21.089], [5.904, 5.878, 22.892], [9.309, 7.671, 17.197], [9.425, 2.479, 19.285], [3.048, 7.626, 20.887], [5.563, 0.627, 21.087], [4.447, 2.375, 21.378], [2.199, 9.695, 17.656], [3.299, 0.578, 18.717], [3.953, 5.854, 19.11], [5.905, 9.372, 22.893], [4.981, 9.869, 14.885], [5.574, 7.625, 21.075], [6.837, 6.016, 18.822], [7.042, 0.626, 22.47], [6.487, 4.282, 17.152], [4.459, 9.375, 21.371], [0.203, 9.205, 17.357], [3.085, 2.376, 22.86], [3.119, 7.706, 18.665], [8.286, 4.114, 20.883], [7.898, 4.227, 18.73], [0.652, 5.877, 22.896], [9.111, 1.884, 15.082], [3.093, 9.376, 22.843], [1.234, 7.403, 18.084], [0.315, 0.628, 21.088], [3.034, 0.637, 20.892], [5.69, 6.24, 16.918], [6.666, 7.861, 17.102], [1.791, 4.12, 22.478], [8.336, 2.375, 22.851], [1.958, 2.116, 18.676], [0.326, 7.624, 21.079], [7.965, 4.308, 14.299], [8.299, 7.626, 20.878], [8.316, 0.579, 18.732], [10.431, 5.96, 17.472], [9.563, 9.321, 19.212], [0.651, 9.371, 22.894], [0.206, 5.643, 15.486], [7.016, 9.598, 18.98], [0.476, 1.276, 14.068], [5.457, 1.578, 11.22], [2.948, 7.44, 14.203], [6.142, 6.081, 14.984], [6.087, 9.634, 17.165], [2.712, 2.766, 15.715], [0.308, 3.346, 13.371], [3.87, 3.727, 16.925], [8.005, 10.382, 12.178], [2.046, 5.926, 15.057], [0.62, 9.115, 15.39], [10.147, 0.657, 17.55], [10.305, 8.461, 13.347], [2.996, 9.233, 15.377]]}, "structure_after_r2SCAN": {"cell_angstrom": [10.5, 10.5, 28.0], "elements": "O Si O O O O Si O O O Si O O O Si O O Si O Si O Si O O O Si O Si Si O Si Si O O O O Si O O O O O Si O O O O O Si Si Si Si O O O O O O O O Si O O Si Si Si O O Si O Si O Hf O O O Hf Hf Hf O O O Hf Hf O O O Hf Hf O O Hf O O O O Hf O O Hf Hf Hf O O O O O O Hf O Hf O O O O O Hf O Hf Hf O Hf O Hf O O O O O O Hf O Hf O O O O O Hf Hf O O O O Li Li O O Li Li O O Li Li O O Y Y", "tags": "10101111011001011011101010001011110111000010000100101010010000010110110022222221112212211212111112211222112221112121212121212121221122121211121111111111111111", "positions_angstrom": [[6.305, 1.636, 15.27], [9.276, 6.598, 8.816], [1.305, 10.008, 10.159], [2.996, 5.014, 5.099], [9.062, 2.967, 10.157], [7.794, 0.008, 16.561], [1.597, 3.877, 12.49], [10.489, -0.073, 12.522], [1.563, 6.036, 6.83], [8.706, 6.325, 10.313], [0.162, 0.327, 10.977], [9.256, 2.443, 7.383], [2.486, 1.594, 8.823], [7.36, 0.074, 13.858], [8.118, 1.306, 7.272], [9.271, 0.35, 10.156], [2.232, 5.201, 13.186], [5.619, 5.34, 8.37], [3.453, 0.688, 11.169], [2.678, 0.281, 9.782], [8.095, 6.423, 12.973], [3.418, 9.474, 7.353], [2.853, 2.828, 12.549], [8.483, 7.932, 8.297], [4.934, 1.313, 13.036], [4.455, 5.193, 5.802], [5.246, 6.572, 5.439], [1.819, 4.564, 6.166], [5.765, 0.46, 14.135], [4.248, 5.209, 7.46], [3.307, 1.278, 12.701], [0.189, 3.194, 10.179], [1.259, 7.42, 12.067], [0.977, 4.316, 11.055], [0.328, 7.123, 8.762], [6.38, 7.29, 11.178], [7.866, 0.884, 15.227], [3.866, 6.624, 11.685], [0.644, 3.569, 8.67], [4.739, 2.2, 7.516], [10.146, 8.079, 6.388], [4.772, 8.794, 6.777], [7.973, 7.185, 11.51], [6.522, 4.073, 7.851], [7.016, 1.912, 6.238], [3.622, 9.763, 8.956], [6.17, 6.789, 7.898], [7.177, 1.367, 11.305], [5.922, 2.996, 6.76], [5.887, 7.631, 6.524], [8.153, 1.568, 10.096], [8.675, 8.676, 6.872], [2.537, 0.533, 13.88], [8.685, 10.321, 6.921], [0.769, 1.841, 10.868], [0.257, 4.085, 6.063], [2.465, 3.141, 6.687], [8.686, 8.569, 11.811], [2.119, 8.528, 7.206], [7.323, 1.287, 8.687], [10.026, 3.853, 7.517], [3.101, 0.407, 6.62], [5.366, 3.873, 5.5], [5.336, 6.054, 11.346], [0.922, 7.451, 7.269], [7.028, 5.352, 13.681], [5.938, 5.049, 12.475], [9.201, 5.213, 7.917], [2.578, 6.755, 12.668], [5.298, 5.243, 9.934], [3.167, 1.871, 7.368], [7.318, 8.254, 6.034], [9.728, 2.189, 21.229], [8.373, 9.193, 22.69], [3.122, 5.689, 22.7], [8.373, 5.688, 22.691], [9.741, 5.688, 21.222], [7.071, 3.936, 22.328], [9.741, 9.19, 21.221], [9.396, 5.617, 19.07], [4.438, 0.582, 16.964], [4.453, 2.244, 19.062], [1.826, 7.438, 22.329], [7.078, 7.439, 22.321], [9.318, 3.927, 17.014], [8.314, 0.453, 20.739], [5.923, 2.191, 22.757], [9.789, 3.742, 14.873], [7.937, 7.617, 18.601], [3.065, 3.931, 20.748], [1.3, 4.375, 18.026], [1.818, 0.441, 22.336], [0.946, 2.639, 15.755], [4.215, 9.142, 19.147], [7.071, 2.045, 18.44], [3.964, 7.23, 16.762], [0.33, 2.402, 17.599], [0.67, 2.189, 22.759], [5.594, 3.936, 20.944], [5.528, 2.332, 17.17], [3.086, 3.835, 18.61], [4.488, 5.689, 21.227], [0.345, 3.936, 20.946], [5.933, 5.694, 22.749], [9.345, 7.493, 17.06], [9.453, 2.319, 19.14], [3.077, 7.441, 20.745], [5.592, 0.443, 20.945], [4.476, 2.19, 21.236], [2.221, 9.522, 17.549], [3.342, 0.398, 18.58], [4.0, 5.673, 18.961], [5.934, 9.187, 22.751], [5.04, 9.689, 14.682], [5.603, 7.44, 20.933], [6.88, 5.822, 18.709], [7.071, 0.442, 22.328], [6.517, 4.081, 17.056], [4.488, 9.191, 21.229], [0.229, 9.029, 17.23], [3.114, 2.192, 22.717], [3.151, 7.531, 18.523], [8.315, 3.93, 20.74], [7.942, 4.026, 18.597], [0.681, 5.692, 22.753], [9.144, 1.748, 14.973], [3.122, 9.192, 22.701], [1.275, 7.223, 17.929], [0.344, 0.443, 20.946], [3.063, 0.453, 20.75], [5.708, 6.048, 16.851], [6.694, 7.664, 16.989], [1.82, 3.936, 22.336], [8.365, 2.191, 22.708], [2.001, 1.938, 18.536], [0.355, 7.44, 20.936], [7.993, 4.155, 14.133], [8.328, 7.441, 20.735], [8.354, 0.393, 18.589], [10.469, 5.785, 17.342], [9.601, 9.133, 19.081], [0.68, 9.186, 22.752], [0.245, 5.495, 15.362], [7.064, 9.412, 18.841], [0.528, 1.177, 14.036], [5.435, 1.482, 11.129], [2.871, 7.452, 14.095], [6.168, 5.89, 14.93], [6.158, 9.436, 17.011], [2.738, 2.723, 15.513], [0.363, 3.246, 13.284], [3.904, 3.558, 16.791], [8.059, 10.333, 12.056], [2.09, 5.906, 14.992], [0.642, 9.031, 15.279], [10.196, 0.484, 17.446], [10.338, 8.366, 13.276], [3.044, 9.212, 15.304]]}, "run_times": ["melt and quench of 2 cells with the learned potential PET-MAD, 64 runs (158 atoms): 1,985 to 5,179 s each on 4 vCPUs (AMD EPYC, Intel Xeon).", "r²SCAN relaxation, 127 runs (158 atoms): 90 to 595 s each on 16 vCPUs (AMD EPYC, Intel Xeon).", "HSE06 single point, 4 runs (158 atoms): 403 to 1,016 s each on 16 vCPUs (AMD EPYC, Intel Xeon)."]}